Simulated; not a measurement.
{"formula": "AlCrO3", "space_group": "R-3", "property": "relaxed structure and formation energy", "method": {"name": "r²SCAN+U (U = 1 eV on Cr)", "program": "dft", "known_error": "On oxides and halides with a U in our tests, it missed measured formation enthalpies by 0.03 eV per atom and volumes by 1% on average. Its competing phases and elements may have used any of our builds. Put on one zero, their energies agreed within 0.13 meV per atom in nine of ten, but about one magnetic run in fifty ended in another state."}, "notes": ["A learned potential took the relaxation's first steps, and DFT finished it. No distortion of lower symmetry was looked for, except any that an order of spins or orbitals brings, so the crystal may be unstable against one.", "The hull is built from a list of measured and predicted phases of these elements, in the same method. Most of those were relaxed by a learned potential and then loosely by DFT, which in a few left the potential's cell as it was.", "The energies of the metals with a U, and of O₂, F₂ and Cl₂, each have a shift that is fitted to measured formation enthalpies.", "The formation energy is relative to fcc Al, Cr's fitted energy and O₂'s fitted energy.", "Its gap is called direct or indirect in the zone of the magnetic cell, which is twice as large as the crystal's primitive cell and folds its bands.", "In our tests on oxides, the gap in r²SCAN with a U missed measured ones by 0.5 eV on average, and was about as often too wide as too narrow.", "r²SCAN+U can choose the wrong magnetic order, or give one to a crystal that really has none."], "values": {"formation_energy_eV_per_atom": -2.874, "energy_above_hull_meV_per_atom": 12, "band_gap_eV": 3.78, "gap_is_direct": false, "least_direct_gap_eV": 3.84, "density_g_per_cm3": 4.62, "volume_Å3_per_atom": 9.12, "magnetic_order": "antiferromagnetic", "kind_of_order_is_decided_in_this_method": true, "net_moment_μB_per_formula_unit": 0.0, "dimensions_of_bonding": 3, "is_polar": false, "nearest_neighbours_Å": {"Al–O": 1.85, "Cr–O": 1.98}, "neighbours": {"Cr": "6 O (3 at 1.98 and 3 at 2.01 Å) [CrO₆ octahedron, angles 79 to 98°]", "Al": "6 O (3 at 1.85 and 3 at 1.98 Å) [AlO₆ octahedron, angles 81 to 101°]", "O": "2 Al at 1.85 and 1.98 Å and 2 Cr at 1.98 and 2.01 Å"}, "shortest_distances_of_other_pairs_Å": {"Cr–Al": 2.66, "Cr–Cr": 2.83, "Al–Al": 2.84}, "lowest_mixture_of_other_formulas": [{"formula": "Al2O3", "space_group": "R-3c", "share_of_atoms": 0.5, "formation_energy_eV_per_atom": -3.397, "structure_is_from": "the Materials Project"}, {"formula": "Cr2O3", "space_group": "R-3c", "share_of_atoms": 0.5, "formation_energy_eV_per_atom": -2.375, "structure_is_from": "the Materials Project"}], "energy_above_that_mixture_meV_per_atom": 12}, "structure": {"cell": {"a": 4.856, "c": 13.397}, "sites": [["Cr", "6c", 0, 0, 0.1521], ["Al", "6c", 0, 0, 0.351], ["O", "18f", 0.0102, 0.3104, 0.2533]], "relaxed_in": "r²SCAN+U (U = 1 eV on Cr)", "before_relaxation": {"source": "a guess, made by putting other elements into a known structure and scaling its cell", "space_group": "R-3", "cell": {"a": 4.931, "c": 13.488}, "sites": [["Cr", "6c", 0, 0, 0.1423], ["Al", "6c", 0, 0, 0.3485], ["O", "18f", 0.0145, 0.3122, 0.2541]]}}, "notes_on_the_results": {"notes": ["Through its 6 O, Cr shares a face with 1 Al, edges with 3 Cr, and corners with 9 Al. Through its 6 O, Al shares a face with 1 Cr, edges with 3 Al, and corners with 9 Cr.", "Another structure of this formula, one from the Materials Project in space group Pnma, lies 178 meV per atom above the crystal.", "Occupations of the d shells' natural orbitals, out of 1 for each spin, with U = 1 eV on Cr: Cr, majority 0.98 × 3, 0.31 × 2 and minority 0.24 × 2, 0.10, 0.08 × 2."]}, "run_times": {"relaxation_and_ground_state": ["The learned potential PET-OMat, first guess at the structure, which DFT may not use (10 atoms): 11 s on 4 vCPUs (AMD EPYC).", "r²SCAN+U single point, 8 runs: from 6 s (10 atoms, 100 k-points, light settings) to 17 s (10 atoms, 432 k-points, spin-polarised) on 4 vCPUs (AMD EPYC), summing to 68 s.", "r²SCAN+U single point, 5 runs (20 atoms, spin-polarised): from 5 s to 8 s (both of those: 64 k-points, light settings) on 16 vCPUs (AMD EPYC), summing to 32 s.", "r²SCAN+U relaxation (10 atoms, 100 k-points, spin-polarised, 6 steps): 14 s on 4 vCPUs (AMD EPYC).", "r²SCAN+U relaxation (20 atoms, 50 k-points, spin-polarised, 5 steps): 10 s on 16 vCPUs (AMD EPYC).", "r²SCAN+U single point with band energies, 3 runs (20 atoms, 256 k-points, spin-polarised): from 12 s (bands at 57 k-points) to 16 s (bands at 80 k-points) on 16 vCPUs (AMD EPYC), summing to 41 s.", "Together these used 28 vCPU-minutes."]}}